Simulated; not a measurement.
{"formula": "Ca3GeSe4", "space_group": "Pmm2", "property": "electric field gradients and quadrupole couplings", "method": {"name": "r²SCAN+rVV10", "program": "dft", "known_error": "In our tests on 74 crystals, 83 quadrupole couplings of various elements lay typically 10% from the measured ones, and within 25% four times in five, though small ones can be far off."}, "notes": ["The gradients are for atoms at rest. Vzz is the tensor's principal value of largest size. A coupling is the size of eQVzz/h, for the isotope's tabulated quadrupole moment Q (Stone, IAEA, INDC(NDS)-0833, 2021). A site's number counts its element's sites in the structure's order.", "The remaining notes are on the crystal's structure and ground state.", "The gap in r²SCAN+rVV10 is typically 20 to 30% too narrow, by our tests."], "caution": "Some of these results are doubtful; see the notes after them.", "structure": {"cell": {"a": 4.109, "b": 11.747, "c": 4.18}, "sites": [["Ca", "1a", 0, 0, 0], ["Ca", "2h", 0.5, 0.2519, 0.4945], ["Ge", "1b", 0, 0.5, 0.0365], ["Se", "1c", 0.5, 0, 0.4998], ["Se", "1d", 0.5, 0.5, 0.4382], ["Se", "2g", 0, 0.2538, 0.9961]], "relaxed_in": "r²SCAN+rVV10", "starting_structure": "a calculated one from the Open Quantum Materials Database"}, "values": {"sites": {"Ca1": {"Vzz_1e21_V_per_m2": 0.69, "asymmetry": 0.29, "Vzz_axis": "along b (towards a neighbouring Se)", "isotope": "43Ca", "quadrupole_coupling_size_MHz": 0.677, "highest_NQR_line_MHz": 0.144}, "Ca2": {"Vzz_1e21_V_per_m2": 0.35, "asymmetry": 0.83, "Vzz_axis": "at 21° to its shortest bond (to Se)", "isotope": "43Ca", "quadrupole_coupling_size_MHz": 0.346, "highest_NQR_line_MHz": 0.069}, "Ge": {"Vzz_1e21_V_per_m2": 5.53, "asymmetry": 0.26, "isotope": "73Ge", "quadrupole_coupling_size_MHz": 26.2, "highest_NQR_line_MHz": 4.35}, "Se1": {"Vzz_1e21_V_per_m2": -0.82, "asymmetry": 0.38}, "Se2": {"Vzz_1e21_V_per_m2": -22.1, "asymmetry": 0.46}, "Se3": {"Vzz_1e21_V_per_m2": 9.42, "asymmetry": 0.16}}}, "ground_state": {"method": "r²SCAN+rVV10", "program": "dft", "energy_above_hull_meV_per_atom": 36, "magnetic_order": "none"}, "notes_on_the_results": {"notes": ["Where the asymmetry is near 1, Vzz's sign and axis say little.", "The remaining notes are on the crystal's structure and ground state.", "The crystal's relaxation began in space group Pm with 8 atoms in the primitive cell, and ended within 0.03 Å of the higher symmetry of space group Pmm2."]}, "run_times": {"this_property": ["r²SCAN+rVV10 single point with electric field gradients (8 atoms, 196 k-points): 21 s on 4 vCPUs (AMD EPYC)."]}}